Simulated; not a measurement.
{"formula": "Sr3Mg", "space_group": "P4/mmm", "property": "electric field gradients and quadrupole couplings", "method": {"name": "r²SCAN", "program": "dft", "known_error": "In our tests on 74 crystals, 83 quadrupole couplings of various elements lay typically 10% from the measured ones, and within 25% four times in five, though small ones can be far off."}, "notes": ["The gradients are for atoms at rest. Vzz is the tensor's principal value of largest size. A coupling is the size of eQVzz/h, for the isotope's tabulated quadrupole moment Q (Stone, IAEA, INDC(NDS)-0833, 2021). A site's number counts its element's sites in the structure's order."], "caution": "Some of these results are doubtful; see the notes after them.", "values": {"sites": {"Sr1": {"Vzz_1e21_V_per_m2": -0.96, "asymmetry": 0.0, "isotope": "87Sr", "quadrupole_coupling_size_MHz": 7.06, "highest_NQR_line_MHz": 1.18}, "Sr2": {"Vzz_1e21_V_per_m2": -0.01}, "Mg": {"Vzz_1e21_V_per_m2": 0.2, "asymmetry": 0.0, "Vzz_axis": "along c", "isotope": "25Mg", "quadrupole_coupling_size_MHz": 0.947, "highest_NQR_line_MHz": 0.284}}}, "structure": {"cell": {"a": 4.234, "c": 10.473}, "sites": [["Sr", "1a", 0, 0, 0], ["Sr", "2h", 0.5, 0.5, 0.3027], ["Mg", "1b", 0, 0, 0.5]], "relaxed_in": "r²SCAN", "starting_structure": "a calculated one from the Alexandria database"}, "ground_state": {"method": "r²SCAN", "program": "dft", "energy_above_hull_meV_per_atom": 27, "magnetic_order": "none"}, "notes_on_the_results": {"notes": ["At Sr1 and Sr2, a coarser mesh of k-points may change the gradient by up to a quarter, or by 0.04 × 10²¹ V/m² where it is small.", "At Sr2 the asymmetry comes out as 0.00, and 87Sr's coupling and highest NQR line as 0.084 and 0.014 MHz. Only Vzz is given as a value, and it shows only that the gradient is near zero, since in a metal so small a one may be mostly the k-mesh's noise."]}, "run_times": {"this_property": ["r²SCAN single point with electric field gradients (4 atoms, 5,408 k-points): 9 s on 16 vCPUs (AMD EPYC).", "r²SCAN single point with electric field gradients (4 atoms, 2,250 k-points): 19 s on 4 vCPUs (AMD EPYC).", "Together these used 3.7 vCPU-minutes."]}}